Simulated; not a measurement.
{"formula": "Cs6CaCl8", "space_group": "R-3", "property": "orbital make-up of the electronic states", "method": {"name": "r²SCAN+rVV10, with Löwdin's projections of the states", "program": "our DFT code", "known_error": "In our tests on 61 crystals, our DFT code and VASP agreed within 0.05 eV on a centre and 1 point on a share nine times in ten, but another choice of orbitals often changes a share by 10 to 60% of itself, and typically moves a centre by 0.1 eV, or by 0.3 for an early metal's d and 0.7 for a metal's p."}, "notes": ["Our DFT code projects the states on free atoms' orbitals, made orthogonal by Löwdin's method, and our own script averages over energy, so counts and shares are approximate.", "A shell's centre is the mean energy of the middle 80% of its filled states, over all its element's atoms, and its marks are the means around their 10% and 90% points. Its count includes its share of the bonds, so a formally empty shell has one too.", "Energies are from the valence-band top, and states are counted down to −17 eV. A shell may have gaps between its marks, so its centre is a mean and needn't be a level. Weight in a distant band can pull a mark far out, and the centre too.", "The shares of the highest filled and the lowest empty state are means over any states that are degenerate with them. Those within 0.3 eV can differ, since a flatter band nearby can outweigh that state.", "The empty d shell of Ca is projected on for the shares, and not for the counts.", "The empty d shell of Cs isn't projected on, so the other atoms' shares take in part of that weight.", "The d shell of Ca is wide enough to take in part of the neighbours' states, so its weight in the filled states can be too high.", "These states are calculated without spin–orbit coupling, which would split Cs 5p.", "The remaining notes are on the crystal's structure and ground state.", "The gap of a halide in r²SCAN+rVV10 is typically 25 to 35% too narrow, by our tests."], "caution": "Some of these results are doubtful; see the notes after them.", "values": {"filled_shells": {"Cs 5p": {"electrons_per_atom": 6.0, "centre_eV": -6.08, "lower_mark_eV": -6.5, "upper_mark_eV": -5.8}, "Cl 3p": {"electrons_per_atom": 5.8, "centre_eV": -0.66, "lower_mark_eV": -1.3, "upper_mark_eV": -0.1}}, "shares_within_0.3_eV_of_the_valence_band_top_percent": {"Cl 3p": 96, "the rest": 4}, "shares_within_0.3_eV_of_the_conduction_band_bottom_percent": {"Cl 3p": 2, "the rest": 98}, "shares_of_the_highest_filled_state_percent": {"Cl 3p": 97, "the rest": 3}, "shares_of_the_lowest_empty_state_percent": {"the rest": 100}}, "structure": {"cell": {"a": 9.832, "c": 19.761}, "sites": [["Cs", "18f", 0.0192, 0.4121, 0.9156], ["Ca", "3a", 0, 0, 0], ["Cl", "6c", 0, 0, 0.3461], ["Cl", "18f", 0.0084, 0.2363, 0.078]], "relaxed_in": "r²SCAN+rVV10", "starting_structure": "a calculated one from the Alexandria database"}, "ground_state": {"method": "r²SCAN+rVV10", "program": "our DFT code", "energy_above_hull_meV_per_atom": 38, "magnetic_order": "none"}, "notes_on_the_results": {"notes": ["The highest energy at which Cs 5p holds most of the states is −5.71 eV, and the next band begins 3.95 eV above that.", "The rest of the states lies in shells that aren't named, such as most elements' outer s, or in no orbital, as between the atoms. At the conduction-band bottom it is so large that the named shells are a poor description. Most metals' empty p shells aren't projected on, so their neighbours' counts and shares take in part of that weight."]}, "run_times": {"this_property": ["Our DFT code, r²SCAN+rVV10 single point with density of states, 2 runs (15 atoms, 4×4×4 k-mesh, 7×7×7 k-mesh for the density of states): 36 to 54 s each on 16 vCPUs (Intel Xeon).", "Of these, the runs added for the analysis of the shells (methods run: r²SCAN+rVV10) used 9.6 vCPU-minutes.", "Of these, the runs added for the analysis of the band edges (methods run: r²SCAN+rVV10) used 14 vCPU-minutes.", "A calculation may also rest on runs that weren't added for it."]}}